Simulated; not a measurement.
{"material": "amorphous SiO₂/largely crystalline HfO₂ with an oxide layer of Te", "family": "dipole layers between amorphous silica and largely crystalline hafnia", "design": {"dopant": "Te", "codopant": null, "share": 50}, "added_cations_1e14_per_cm2": {"Te": 7.26}, "method": "Learned potentials made this structure. NEP89 quenched the two films, and PET-MAD relaxed them, and then, with every mass set to 25 u, melted the middle of the stack at 5000 K, held it at 3200 K for 4.5 ps, cooled it to 1400 K in 9 ps and then to 100 K, and relaxed it. r²SCAN at 500 eV (PAW, Γ point, dipole correction) then relaxed it for up to 12 steps, towards 0.12 eV/Å. Atoms tagged 0 stayed where the potentials put them, and those tagged 2 moved as one body. The undoped stacks' and crystalline oxides' values were calculated beforehand in the DFT code, with the same PAW files. A threshold shift is the vacuum step of a blank, which is the same stack with a layer of HfO₂, less this stack's.", "check_against_measurements": "This method missed its check: for six elements, differences between mean shifts were 0.32 V off, where 0.25 was allowed and predicting no change gives 0.44. That supports a large change's direction, and not its size. The other quantities are unchecked. No measured shift was compared for Te.", "limits": "There is no silicon channel, gate metal or fixed charge, and the layer was put at the interface by hand. The potentials have no explicit long-range electrostatics. PET-MAD's energies favour large dipoles more than r²SCAN's do, so it probably exaggerates differences between layers. The slab's free faces can set its gap. The melt's height is fixed by an assumed volume for each oxide, which the added thickness mostly repeats.", "note": "This is one small glass. Its step scatters from glass to glass by 0.6 to 1.2 V, depending on the layer, so only the mean of many is a prediction. A state's shares are as the DFT code divides it among the atoms, and another division would give other shares.", "zero_of_the_shifts": "The blank only adds HfO₂ to HfO₂, which should shift nothing, yet its vacuum step lies 0.26 ± 0.05 V from that of the stack with no layer, for an unknown cause. So the zero of these shifts is unsure by about that much, and those from the blank were mostly more negative than the measured ones.", "threshold_shift_of_all_cells_V": {"mean": -0.907, "standard_error": 0.072, "cells": 128, "mean_from_the_stack_with_no_layer": -0.642}, "r2SCAN": {"vacuum_step_hafnia_less_silica_eV": 0.73, "slab_gap_eV": 3.251, "highest_filled_state_shares": {"Si": 0.0, "O": 0.78, "Hf": 0.02, "Te": 0.19}, "lowest_empty_state_shares": {"Si": 0.02, "O": 0.45, "Hf": 0.01, "Te": 0.51}, "threshold_shift_V": -1.126, "largest_force_left_eV_per_angstrom": 0.096, "dopants": {"Te": {"effective_coordination_number": 3.33, "oxygen_bond_angstrom": 1.925, "share_of_its_oxygens_on_Si": 0.23, "share_of_its_oxygens_on_Hf": 0.62}}, "Si_O_Si_bridges": 44, "oxygens_on_one_Si": 8, "O_O_bonds": 0}, "structure_from_the_learned_potentials": {"cell_angstrom": [10.5, 10.5, 31.0], "elements": "Si O O Si Si Si Si O O Si Si O Si O O O O O O Si O O Si O O O O Si O Si O Si O O O O O O Si O O O Si O Si O Si Si O Si O Si Si O O Si O O O O O O O Si O Si O O O O O O O O O O Hf O O O O O O Hf Hf O Hf Hf Hf Hf O Hf O O Hf Hf Hf O O O O O O Hf Hf O O O O O O O Hf O O Hf O O O O O Hf O Hf O O O O O O O Hf O Hf O Hf Hf O O O Hf O Hf Hf O O O O Te Te O Te Te O O O O Te O O O O Te Te O O Te O", "tags": "111001111100101010001101100110101000101010111000011100101001101101110101111211211211111112111211211121221121112122111221211122121221121121112211111111111111111111111111", "positions_angstrom": [[7.156, 1.386, 17.156], [4.343, 4.476, 10.676], [2.998, 8.63, 11.804], [3.596, 3.694, 6.62], [5.059, 10.08, 8.44], [7.454, 4.832, 12.109], [1.849, 5.615, 12.744], [6.995, 10.271, 17.062], [9.992, 2.31, 13.683], [1.57, 8.582, 12.603], [6.963, 6.134, 8.207], [6.933, 4.547, 8.497], [9.505, 9.805, 11.114], [4.485, 0.013, 5.229], [6.316, 7.937, 14.724], [4.47, 0.942, 7.743], [7.986, 1.641, 18.548], [0.477, 1.61, 7.886], [4.698, 9.013, 7.292], [1.615, 8.083, 7.078], [3.418, 5.298, 13.048], [10.198, 5.742, 9.377], [4.222, 6.594, 6.572], [5.609, 2.014, 17.196], [7.675, 3.835, 10.834], [10.227, 4.294, 7.229], [6.672, 10.283, 8.606], [4.384, 9.289, 11.282], [4.144, 2.792, 12.679], [5.058, 1.201, 6.226], [7.854, 2.073, 15.846], [3.952, 9.093, 5.828], [9.963, 10.453, 9.704], [4.401, 7.62, 5.292], [2.312, 8.982, 5.869], [0.42, 6.954, 7.006], [1.463, 7.096, 13.226], [8.428, 6.353, 7.504], [4.304, 3.208, 9.632], [5.656, 6.439, 7.315], [0.315, 9.003, 11.707], [4.059, 3.789, 8.167], [3.52, 1.565, 11.827], [3.329, 2.071, 10.298], [7.17, 3.245, 9.404], [4.502, 2.638, 5.775], [7.608, 0.792, 7.707], [0.862, 3.185, 7.704], [8.03, 2.126, 8.578], [7.09, 7.691, 10.945], [1.618, 9.49, 13.971], [0.615, 4.688, 10.22], [9.959, 5.845, 7.745], [2.048, 3.235, 6.603], [5.708, 8.384, 11.549], [10.395, 0.1, 8.14], [6.782, 7.118, 9.473], [1.39, 3.783, 9.13], [3.802, 5.15, 5.971], [4.259, 9.589, 9.719], [4.487, 0.268, 11.968], [8.996, 0.065, 7.278], [10.335, 3.697, 11.257], [4.48, 4.338, 12.286], [0.916, 9.347, 7.879], [10.082, 3.717, 12.871], [5.763, 2.507, 9.707], [8.309, 8.724, 10.903], [6.688, 1.162, 6.391], [1.641, 5.532, 11.138], [2.917, 7.122, 7.487], [8.647, 4.449, 13.139], [7.077, 9.352, 19.471], [1.375, 3.77, 21.116], [6.719, 8.298, 21.715], [6.864, 0.281, 25.771], [6.403, 5.645, 17.564], [6.652, 3.946, 18.722], [8.794, 6.058, 24.131], [4.487, 9.38, 16.455], [3.285, 3.279, 15.992], [10.058, 4.017, 23.389], [9.41, 7.856, 15.89], [6.007, 10.195, 20.98], [5.762, 6.308, 21.085], [4.745, 7.575, 19.736], [5.462, 8.739, 18.14], [2.827, 7.249, 20.457], [0.301, 2.402, 22.292], [5.391, 5.858, 24.64], [9.238, 7.564, 21.937], [5.704, 2.388, 22.798], [2.219, 8.998, 19.979], [3.704, 9.449, 24.599], [8.528, 8.065, 19.993], [10.441, 5.93, 22.732], [7.73, 7.636, 23.425], [4.097, 10.336, 21.861], [4.375, 4.603, 18.286], [0.326, 5.751, 16.698], [6.776, 4.859, 25.614], [7.178, 6.429, 19.689], [0.496, 7.559, 23.895], [5.624, 9.9, 24.58], [9.689, 0.601, 19.13], [9.57, 9.787, 20.829], [7.538, 2.724, 23.681], [6.409, 6.093, 22.949], [6.381, 4.155, 21.212], [3.698, 7.488, 22.264], [2.116, 2.521, 23.515], [1.58, 0.841, 21.676], [2.868, 0.593, 23.343], [6.189, 7.928, 24.751], [9.36, 4.831, 20.935], [7.719, 8.911, 15.763], [4.005, 5.116, 20.861], [6.509, 0.313, 22.963], [4.75, 4.145, 23.617], [6.321, 10.476, 14.516], [3.637, 6.589, 25.143], [2.99, 4.105, 22.54], [9.812, 6.814, 18.862], [8.041, 3.453, 20.117], [8.672, 9.315, 24.042], [10.016, 0.849, 23.486], [3.354, 2.084, 19.083], [9.028, 2.445, 25.72], [8.082, 5.262, 16.52], [1.964, 5.684, 23.108], [4.584, 1.335, 24.167], [0.497, 4.988, 19.669], [9.501, 9.226, 18.264], [8.306, 0.974, 24.601], [0.969, 6.509, 20.951], [10.282, 9.381, 22.792], [8.43, 4.1, 24.816], [7.008, 7.669, 17.332], [6.385, 1.741, 20.782], [4.736, 10.274, 19.342], [2.587, 7.717, 23.898], [1.582, 9.648, 23.647], [2.93, 0.325, 20.211], [4.872, 3.353, 19.817], [8.998, 10.28, 14.729], [1.542, 3.81, 18.105], [5.994, 4.576, 12.776], [1.241, 0.732, 19.069], [0.081, 7.713, 17.342], [5.064, 2.912, 15.541], [3.596, 0.745, 14.675], [1.834, 1.978, 17.657], [8.24, 1.215, 13.827], [2.179, 6.2, 18.736], [10.379, 1.775, 17.406], [0.853, 4.552, 13.483], [8.951, 0.459, 12.079], [4.883, 9.25, 14.615], [9.417, 4.107, 18.556], [9.514, 2.051, 20.684], [5.57, 4.681, 15.942], [4.047, 2.544, 21.561], [3.154, 5.515, 17.196], [1.798, 0.862, 14.306], [4.596, 6.843, 17.252], [2.018, 1.252, 12.418], [9.618, 4.223, 16.646], [7.538, 6.41, 11.822]]}, "structure_after_r2SCAN": {"cell_angstrom": [10.5, 10.5, 31.0], "elements": "Si O O Si Si Si Si O O Si Si O Si O O O O O O Si O O Si O O O O Si O Si O Si O O O O O O Si O O O Si O Si O Si Si O Si O Si Si O O Si O O O O O O O Si O Si O O O O O O O O O O Hf O O O O O O Hf Hf O Hf Hf Hf Hf O Hf O O Hf Hf Hf O O O O O O Hf Hf O O O O O O O Hf O O Hf O O O O O Hf O Hf O O O O O O O Hf O Hf O Hf Hf O O O Hf O Hf Hf O O O O Te Te O Te Te O O O O Te O O O O Te Te O O Te O", "tags": "111001111100101010001101100110101000101010111000011100101001101101110101111211211211111112111211211121221121112122111221211122121221121121112211111111111111111111111111", "positions_angstrom": [[8.114, 1.478, 17.268], [4.453, 4.493, 10.681], [3.205, 8.661, 11.892], [3.596, 3.694, 6.62], [5.059, 10.08, 8.44], [7.563, 4.836, 12.11], [1.97, 5.666, 12.689], [7.91, 10.356, 17.13], [10.283, 2.336, 13.575], [1.746, 8.64, 12.627], [6.963, 6.134, 8.207], [6.933, 4.547, 8.497], [9.646, 9.807, 11.132], [4.485, 0.013, 5.229], [7.195, 8.357, 14.919], [4.47, 0.942, 7.743], [9.021, 1.712, 18.605], [0.477, 1.61, 7.886], [4.698, 9.013, 7.292], [1.615, 8.083, 7.078], [3.526, 5.34, 13.016], [10.24, 5.784, 9.364], [4.222, 6.594, 6.572], [6.592, 2.163, 17.336], [7.71, 3.825, 10.833], [10.227, 4.294, 7.229], [6.672, 10.283, 8.606], [4.562, 9.332, 11.327], [4.308, 2.822, 12.723], [5.058, 1.201, 6.226], [8.714, 2.117, 15.89], [3.952, 9.093, 5.828], [10.014, 10.487, 9.709], [4.401, 7.62, 5.292], [2.312, 8.982, 5.869], [0.42, 6.954, 7.006], [1.551, 7.131, 13.157], [8.428, 6.353, 7.504], [4.334, 3.223, 9.648], [5.656, 6.439, 7.315], [0.522, 9.105, 11.696], [4.059, 3.789, 8.167], [3.674, 1.585, 11.895], [3.38, 2.107, 10.372], [7.185, 3.248, 9.41], [4.502, 2.638, 5.775], [7.608, 0.792, 7.707], [0.862, 3.185, 7.704], [8.03, 2.126, 8.578], [7.242, 7.701, 10.924], [1.807, 9.459, 14.034], [0.674, 4.744, 10.203], [9.959, 5.845, 7.745], [2.048, 3.235, 6.603], [5.908, 8.444, 11.554], [10.395, 0.1, 8.14], [6.835, 7.132, 9.467], [1.39, 3.783, 9.13], [3.802, 5.15, 5.971], [4.331, 9.58, 9.754], [4.69, 0.319, 11.972], [8.996, 0.065, 7.278], [10.388, 3.784, 11.24], [4.598, 4.359, 12.3], [0.916, 9.347, 7.879], [10.218, 3.771, 12.857], [5.783, 2.499, 9.681], [8.516, 8.663, 10.859], [6.688, 1.162, 6.391], [1.755, 5.558, 11.08], [2.917, 7.122, 7.487], [8.748, 4.431, 13.14], [8.156, 9.484, 19.64], [2.483, 3.893, 21.348], [7.869, 8.427, 21.895], [7.99, 0.409, 25.992], [7.415, 5.736, 17.789], [7.7, 4.056, 18.944], [9.92, 6.186, 24.351], [5.327, 9.578, 16.789], [4.311, 3.494, 16.207], [11.184, 4.145, 23.61], [10.51, 8.004, 16.117], [7.135, 10.345, 21.19], [6.88, 6.43, 21.31], [5.844, 7.665, 19.922], [6.467, 8.883, 18.363], [3.932, 7.352, 20.676], [1.41, 2.523, 22.512], [6.518, 5.986, 24.861], [10.366, 7.696, 22.164], [6.827, 2.526, 23.033], [3.341, 9.106, 20.153], [4.83, 9.577, 24.819], [9.607, 8.208, 20.238], [11.568, 6.06, 22.971], [8.857, 7.764, 23.645], [5.218, 10.493, 22.061], [5.433, 4.741, 18.473], [1.376, 5.893, 16.919], [7.902, 4.987, 25.835], [8.288, 6.536, 19.911], [1.622, 7.687, 24.115], [6.75, 10.028, 24.801], [10.739, 0.769, 19.309], [10.647, 9.931, 21.027], [8.664, 2.852, 23.902], [7.53, 6.236, 23.166], [7.478, 4.299, 21.442], [4.82, 7.628, 22.469], [3.242, 2.649, 23.736], [2.691, 0.964, 21.905], [3.994, 0.721, 23.564], [7.316, 8.056, 24.971], [10.457, 4.952, 21.168], [8.745, 8.914, 16.024], [5.106, 5.253, 21.068], [7.636, 0.441, 23.184], [5.876, 4.273, 23.838], [6.552, 10.967, 14.585], [4.764, 6.717, 25.363], [4.108, 4.225, 22.782], [10.916, 6.975, 19.098], [9.112, 3.62, 20.35], [9.799, 9.443, 24.262], [11.143, 0.977, 23.706], [4.452, 2.208, 19.326], [10.155, 2.573, 25.941], [9.132, 5.409, 16.771], [3.091, 5.812, 23.329], [5.71, 1.463, 24.388], [1.592, 5.094, 19.911], [10.562, 9.367, 18.437], [9.432, 1.102, 24.822], [2.085, 6.615, 21.171], [11.404, 9.514, 23.013], [9.556, 4.228, 25.036], [7.998, 7.755, 17.548], [7.521, 1.88, 20.997], [5.834, 10.404, 19.572], [3.714, 7.845, 24.119], [2.709, 9.776, 23.867], [4.015, 0.447, 20.421], [5.928, 3.495, 20.032], [9.487, 10.328, 14.706], [2.592, 3.901, 18.352], [6.102, 4.653, 12.8], [2.302, 0.909, 19.314], [1.164, 7.876, 17.588], [6.047, 3.096, 15.704], [3.732, 0.683, 14.965], [2.916, 2.088, 17.862], [8.598, 1.261, 13.909], [3.244, 6.32, 18.948], [11.472, 1.838, 17.558], [0.971, 4.631, 13.451], [9.023, 0.395, 12.122], [5.581, 9.428, 14.937], [10.483, 4.241, 18.768], [10.588, 2.197, 20.864], [6.66, 4.817, 16.108], [5.175, 2.689, 21.795], [4.188, 5.646, 17.399], [1.998, 0.795, 14.456], [5.613, 6.971, 17.422], [2.243, 1.203, 12.569], [10.677, 4.402, 16.879], [7.683, 6.403, 11.78]]}, "run_times": ["melt and quench of 2 cells with the learned potential PET-MAD, 64 runs (168 atoms): 2,813 to 6,024 s each on 4 vCPUs (AMD EPYC, Intel Xeon).", "r²SCAN relaxation, 128 runs (168 atoms): 122 to 810 s each on 16 vCPUs (AMD EPYC, Intel Xeon).", "HSE06 single point, 4 runs (168 atoms): 427 to 714 s each on 16 vCPUs (AMD EPYC, Intel Xeon)."]}